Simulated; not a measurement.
{"material": "amorphous Si₀.₉Zr₀.₁O₂ on 4H-SiC", "family": "amorphous insulators on GaN and silicon carbide", "design": {"channel": "4H-SiC", "host": "Si", "guest": "Zr", "share": 0.1, "nitrogen": 0}, "what": "one periodic stack of amorphous Si₀.₉Zr₀.₁O₂ and 4H-SiC(0001), with two interfaces", "formula": "Zr4C120H24O84Si152", "method": "Quenched from the melt with the learned potential PET-MAD, and partly relaxed in r²SCAN with the channel's inner planes held. The barriers use this stack's line-up, HSE06 edges for the channel, and dielectric-dependent PBE0 edges for the vibrating glass. The channel is two mirrored halves, whose backs are capped with hydrogen and face each other across a gap.", "check_against_measurements": {"summary": "Barriers for holes were compared with 18 photoemission values from three groups, mostly of simple oxides on GaN. A change of insulator within one group's values was 0.63 eV off, against 1.03 eV for predicting no change, but among the metal oxides alone it was hardly better than predicting no change. Barriers for electrons failed the same check (1.6 eV off, no better than no change), and oxynitrides, the interface's own dipole and the other properties are unchecked.", "properties": {"barrier for holes": {"bar": "missed, with an error in a change of 0.63 eV, where 0.5 was allowed and predicting no change gives 1.03", "least_change_taken_as_resolved": "0.65 eV"}}, "failed": {"barrier for electrons": "an error in a change of 1.63 eV, against a bar of 0.50 and 1.60 for predicting no change"}}, "known_limit": "Against 12 measured cases on GaN and SiC, ten of this method's conduction edges were within about 0.8 eV, as often high as low. MgO's was about 3 eV too low, and that of an oxide of Al and Ti 1.5 eV too high. So a change in the barrier for electrons between insulators was no better than predicting none.", "caveats": ["By our own rule, a cell is partly crystallised if its cations' strongest Bragg peak is over half a perfect crystal's. Glassy ones have 0.15 to 0.4 of it, and some lie between.", "The hybrid's gaps of these glasses can miss those of real films by about 2 eV either way. Silica's is 9.9 eV against a measured 8.9 (Afanas'ev and Stesmans, 2000), and MgO's barriers on GaN are 2.3 eV for holes and 0.1 for electrons, against a measured 1.2 and 2.8 (Supardan and colleagues, 2019)."], "against_photoemission": "This very pair wasn't compared. In the check's SiO₂ on 4H-SiC, the insulator's conduction edge over the channel's valence edge is 0.13 eV above one group's measured value, and the barrier for holes is 0.88 eV above one group's measured value. This design may miss by another amount.", "quench_ps": 13.8, "partly_crystallised": false, "strongest_bragg_peak_of_the_cations": 0.258, "barriers_ev": {"electrons": 2.051, "holes": 4.2}, "r2scan_gap_at_one_k_point_ev": 1.84, "largest_force_left_ev_angstrom": 0.057, "structure_from_learned_potential": {"lattice_angstrom": [[9.228, 5.328, 0.0], [-9.228, 5.328, 0.0], [0.0, 0.0, 46.571]], "sites_fractional": [["Si", 0.0049, 0.5016, 0.5896], ["Si", 0.1651, 0.8386, 0.5873], ["Si", 0.0008, 0.0082, 0.5878], ["Si", 0.1696, 0.3369, 0.5887], ["Si", 0.333, 0.6657, 0.5856], ["Si", 0.3333, 0.1702, 0.5904], ["Si", 0.4964, 0.4991, 0.5857], ["Si", 0.6599, 0.8245, 0.586], ["Si", 0.4868, 0.9897, 0.5908], ["Si", 0.6705, 0.3444, 0.5916], ["Si", 0.8374, 0.6771, 0.586], ["Si", 0.8236, 0.1554, 0.5889], ["C", 0.1664, 0.6694, 0.5748], ["C", 0.3328, 0.004, 0.5752], ["C", 0.1694, 0.1712, 0.5752], ["C", 0.3307, 0.4992, 0.5725], ["C", 0.4988, 0.8343, 0.5742], ["C", 0.5015, 0.3335, 0.5759], ["C", 0.6649, 0.6627, 0.5727], ["C", 0.829, 0.995, 0.574], ["C", 0.6601, 0.1667, 0.5787], ["C", 0.8381, 0.5051, 0.5764], ["C", 0.0031, 0.8419, 0.5737], ["C", 0.9961, 0.3288, 0.5768], ["Si", 0.1661, 0.6669, 0.5342], ["Si", 0.3337, 0.0013, 0.5347], ["Si", 0.1676, 0.1676, 0.5346], ["Si", 0.3325, 0.4994, 0.5332], ["Si", 0.4999, 0.8342, 0.534], ["Si", 0.5004, 0.3326, 0.5348], ["Si", 0.6662, 0.6658, 0.5332], ["Si", 0.8328, 0.9991, 0.534], ["Si", 0.6647, 0.1667, 0.5358], ["Si", 0.834, 0.5004, 0.5349], ["Si", 0.0009, 0.8354, 0.5337], ["Si", 0.9993, 0.3322, 0.5351], ["C", 0.1667, 0.5, 0.521], ["C", 0.3333, 0.8333, 0.521], ["C", 0.1667, 1.0, 0.521], ["C", 0.3333, 0.3333, 0.521], ["C", 0.5, 0.6667, 0.521], ["C", 0.5, 0.1667, 0.521], ["C", 0.6667, 0.5, 0.521], ["C", 0.8333, 0.8333, 0.521], ["C", 0.6667, 1.0, 0.521], ["C", 0.8333, 0.3333, 0.521], ["C", 0.0, 0.6667, 0.521], ["C", 0.0, 0.1667, 0.521], ["Si", 0.1667, 0.5, 0.4803], ["Si", 0.3333, 0.8333, 0.4803], ["Si", 0.1667, 1.0, 0.4803], ["Si", 0.3333, 0.3333, 0.4803], ["Si", 0.5, 0.6667, 0.4803], ["Si", 0.5, 0.1667, 0.4803], ["Si", 0.6667, 0.5, 0.4803], ["Si", 0.8333, 0.8333, 0.4803], ["Si", 0.6667, 1.0, 0.4803], ["Si", 0.8333, 0.3333, 0.4803], ["Si", 0.0, 0.6667, 0.4803], ["Si", 0.0, 0.1667, 0.4803], ["C", 0.1667, 0.6667, 0.4668], ["C", 0.3333, 0.0, 0.4668], ["C", 0.1667, 0.1667, 0.4668], ["C", 0.3333, 0.5, 0.4668], ["C", 0.5, 0.8333, 0.4668], ["C", 0.5, 0.3333, 0.4668], ["C", 0.6667, 0.6667, 0.4668], ["C", 0.8333, 0.0, 0.4668], ["C", 0.6667, 0.1667, 0.4668], ["C", 0.8333, 0.5, 0.4668], ["C", 0.0, 0.8333, 0.4668], ["C", 0.0, 0.3333, 0.4668], ["Si", 0.1667, 0.6667, 0.4262], ["Si", 0.3333, 0.0, 0.4262], ["Si", 0.1667, 0.1667, 0.4262], ["Si", 0.3333, 0.5, 0.4262], ["Si", 0.5, 0.8333, 0.4262], ["Si", 0.5, 0.3333, 0.4262], ["Si", 0.6667, 0.6667, 0.4262], ["Si", 0.8333, 0.0, 0.4262], ["Si", 0.6667, 0.1667, 0.4262], ["Si", 0.8333, 0.5, 0.4262], ["Si", 0.0, 0.8333, 0.4262], ["Si", 0.0, 0.3333, 0.4262], ["C", 1.0, 0.5, 0.4128], ["C", 0.1667, 0.8333, 0.4128], ["C", 0.0, 0.0, 0.4128], ["C", 0.1667, 0.3333, 0.4128], ["C", 0.3333, 0.6667, 0.4128], ["C", 0.3333, 0.1667, 0.4128], ["C", 0.5, 0.5, 0.4128], ["C", 0.6667, 0.8333, 0.4128], ["C", 0.5, 1.0, 0.4128], ["C", 0.6667, 0.3333, 0.4128], ["C", 0.8333, 0.6667, 0.4128], ["C", 0.8333, 0.1667, 0.4128], ["Si", 1.0, 0.5, 0.3722], ["Si", 0.1667, 0.8333, 0.3722], ["Si", 0.0, 0.0, 0.3722], ["Si", 0.1667, 0.3333, 0.3722], ["Si", 0.3333, 0.6667, 0.3722], ["Si", 0.3333, 0.1667, 0.3722], ["Si", 0.5, 0.5, 0.3722], ["Si", 0.6667, 0.8333, 0.3722], ["Si", 0.5, 1.0, 0.3722], ["Si", 0.6667, 0.3333, 0.3722], ["Si", 0.8333, 0.6667, 0.3722], ["Si", 0.8333, 0.1667, 0.3722], ["C", 0.1667, 0.6667, 0.3586], ["C", 0.3333, 0.0, 0.3586], ["C", 0.1667, 0.1667, 0.3586], ["C", 0.3333, 0.5, 0.3586], ["C", 0.5, 0.8333, 0.3586], ["C", 0.5, 0.3333, 0.3586], ["C", 0.6667, 0.6667, 0.3586], ["C", 0.8333, 0.0, 0.3586], ["C", 0.6667, 0.1667, 0.3586], ["C", 0.8333, 0.5, 0.3586], ["C", 0.0, 0.8333, 0.3586], ["C", 0.0, 0.3333, 0.3586], ["H", 0.1667, 0.6667, 0.3357], ["H", 0.3333, 0.0, 0.3357], ["H", 0.1667, 0.1667, 0.3357], ["H", 0.3333, 0.5, 0.3357], ["H", 0.5, 0.8333, 0.3357], ["H", 0.5, 0.3333, 0.3357], ["H", 0.6667, 0.6667, 0.3357], ["H", 0.8333, 0.0, 0.3357], ["H", 0.6667, 0.1667, 0.3357], ["H", 0.8333, 0.5, 0.3357], ["H", 0.0, 0.8333, 0.3357], ["H", 0.0, 0.3333, 0.3357], ["Si", 0.0016, 0.5058, 0.9992], ["Si", 0.1657, 0.8375, 0.9991], ["Si", 0.0033, 0.0098, 0.9982], ["Si", 0.1659, 0.3385, 0.0007], ["Si", 0.3331, 0.6704, 0.9987], ["Si", 0.3304, 0.1737, 0.9983], ["Si", 0.5029, 0.5063, 0.9995], ["Si", 0.6685, 0.8341, 0.0003], ["Si", 0.4996, 0.0035, 0.9992], ["Si", 0.6676, 0.341, 0.0006], ["Si", 0.8326, 0.6694, 0.0001], ["Si", 0.8337, 0.1731, 0.9994], ["C", 0.1683, 0.672, 0.0131], ["C", 0.3332, 0.0059, 0.012], ["C", 0.1666, 0.1713, 0.014], ["C", 0.3349, 0.505, 0.0126], ["C", 0.501, 0.8368, 0.0125], ["C", 0.4977, 0.3369, 0.0127], ["C", 0.6673, 0.6688, 0.0148], ["C", 0.8346, 0.0045, 0.0122], ["C", 0.6649, 0.1698, 0.0132], ["C", 0.8359, 0.5057, 0.014], ["C", 0.0, 0.8395, 0.012], ["C", 0.0003, 0.3384, 0.0137], ["Si", 0.1668, 0.6674, 0.0536], ["Si", 0.3334, 0.0014, 0.0534], ["Si", 0.1665, 0.1671, 0.0541], ["Si", 0.3338, 0.5011, 0.0536], ["Si", 0.5, 0.8338, 0.0536], ["Si", 0.4991, 0.3338, 0.0536], ["Si", 0.6667, 0.6666, 0.0545], ["Si", 0.834, 0.0009, 0.0534], ["Si", 0.6662, 0.1669, 0.0538], ["Si", 0.8341, 0.5012, 0.0541], ["Si", 0.9999, 0.8346, 0.0534], ["Si", 0.9999, 0.3342, 0.0539], ["C", 0.1667, 0.5, 0.0675], ["C", 0.3333, 0.8333, 0.0675], ["C", 0.1667, 1.0, 0.0675], ["C", 0.3333, 0.3333, 0.0675], ["C", 0.5, 0.6667, 0.0675], ["C", 0.5, 0.1667, 0.0675], ["C", 0.6667, 0.5, 0.0675], ["C", 0.8333, 0.8333, 0.0675], ["C", 0.6667, 1.0, 0.0675], ["C", 0.8333, 0.3333, 0.0675], ["C", 0.0, 0.6667, 0.0675], ["C", 0.0, 0.1667, 0.0675], ["Si", 0.1667, 0.5, 0.1081], ["Si", 0.3333, 0.8333, 0.1081], ["Si", 0.1667, 1.0, 0.1081], ["Si", 0.3333, 0.3333, 0.1081], ["Si", 0.5, 0.6667, 0.1081], ["Si", 0.5, 0.1667, 0.1081], ["Si", 0.6667, 0.5, 0.1081], ["Si", 0.8333, 0.8333, 0.1081], ["Si", 0.6667, 1.0, 0.1081], ["Si", 0.8333, 0.3333, 0.1081], ["Si", 0.0, 0.6667, 0.1081], ["Si", 0.0, 0.1667, 0.1081], ["C", 0.1667, 0.6667, 0.1217], ["C", 0.3333, 0.0, 0.1217], ["C", 0.1667, 0.1667, 0.1217], ["C", 0.3333, 0.5, 0.1217], ["C", 0.5, 0.8333, 0.1217], ["C", 0.5, 0.3333, 0.1217], ["C", 0.6667, 0.6667, 0.1217], ["C", 0.8333, 0.0, 0.1217], ["C", 0.6667, 0.1667, 0.1217], ["C", 0.8333, 0.5, 0.1217], ["C", 0.0, 0.8333, 0.1217], ["C", 0.0, 0.3333, 0.1217], ["Si", 0.1667, 0.6667, 0.1622], ["Si", 0.3333, 0.0, 0.1622], ["Si", 0.1667, 0.1667, 0.1622], ["Si", 0.3333, 0.5, 0.1622], ["Si", 0.5, 0.8333, 0.1622], ["Si", 0.5, 0.3333, 0.1622], ["Si", 0.6667, 0.6667, 0.1622], ["Si", 0.8333, 0.0, 0.1622], ["Si", 0.6667, 0.1667, 0.1622], ["Si", 0.8333, 0.5, 0.1622], ["Si", 0.0, 0.8333, 0.1622], ["Si", 0.0, 0.3333, 0.1622], ["C", 1.0, 0.5, 0.1756], ["C", 0.1667, 0.8333, 0.1756], ["C", 0.0, 0.0, 0.1756], ["C", 0.1667, 0.3333, 0.1756], ["C", 0.3333, 0.6667, 0.1756], ["C", 0.3333, 0.1667, 0.1756], ["C", 0.5, 0.5, 0.1756], ["C", 0.6667, 0.8333, 0.1756], ["C", 0.5, 1.0, 0.1756], ["C", 0.6667, 0.3333, 0.1756], ["C", 0.8333, 0.6667, 0.1756], ["C", 0.8333, 0.1667, 0.1756], ["Si", 1.0, 0.5, 0.2163], ["Si", 0.1667, 0.8333, 0.2163], ["Si", 0.0, 0.0, 0.2163], ["Si", 0.1667, 0.3333, 0.2163], ["Si", 0.3333, 0.6667, 0.2163], ["Si", 0.3333, 0.1667, 0.2163], ["Si", 0.5, 0.5, 0.2163], ["Si", 0.6667, 0.8333, 0.2163], ["Si", 0.5, 1.0, 0.2163], ["Si", 0.6667, 0.3333, 0.2163], ["Si", 0.8333, 0.6667, 0.2163], ["Si", 0.8333, 0.1667, 0.2163], ["C", 0.1667, 0.6667, 0.2298], ["C", 0.3333, 0.0, 0.2298], ["C", 0.1667, 0.1667, 0.2298], ["C", 0.3333, 0.5, 0.2298], ["C", 0.5, 0.8333, 0.2298], ["C", 0.5, 0.3333, 0.2298], ["C", 0.6667, 0.6667, 0.2298], ["C", 0.8333, 0.0, 0.2298], ["C", 0.6667, 0.1667, 0.2298], ["C", 0.8333, 0.5, 0.2298], ["C", 0.0, 0.8333, 0.2298], ["C", 0.0, 0.3333, 0.2298], ["H", 0.1667, 0.6667, 0.2528], ["H", 0.3333, 0.0, 0.2528], ["H", 0.1667, 0.1667, 0.2528], ["H", 0.3333, 0.5, 0.2528], ["H", 0.5, 0.8333, 0.2528], ["H", 0.5, 0.3333, 0.2528], ["H", 0.6667, 0.6667, 0.2528], ["H", 0.8333, 0.0, 0.2528], ["H", 0.6667, 0.1667, 0.2528], ["H", 0.8333, 0.5, 0.2528], ["H", 0.0, 0.8333, 0.2528], ["H", 0.0, 0.3333, 0.2528], ["O", 0.6632, 0.9663, 0.9262], ["O", 0.049, 0.4395, 0.6805], ["O", 0.0204, 0.2128, 0.7188], ["Si", 0.5814, 0.8646, 0.7571], ["Si", 0.5475, 0.4329, 0.8371], ["Si", 0.5113, 0.1492, 0.8204], ["O", 0.0991, 0.7904, 0.7295], ["O", 0.3641, 0.3032, 0.7592], ["Si", 0.4489, 0.2086, 0.7557], ["O", 0.2044, 0.7112, 0.6612], ["O", 0.0906, 0.406, 0.823], ["O", 0.1914, 0.6773, 0.8055], ["Si", 0.693, 0.8054, 0.7213], ["Si", 0.3279, 0.36, 0.7886], ["O", 0.9871, 0.7469, 0.8239], ["O", 0.3281, 0.6737, 0.9635], ["O", 0.4382, 0.9383, 0.6247], ["Si", 0.0145, 0.6235, 0.7416], ["O", 0.7227, 0.5316, 0.8364], ["O", 0.3083, 0.184, 0.9628], ["O", 0.4063, 0.9977, 0.8363], ["O", 0.6449, 0.7298, 0.8621], ["O", 0.8487, 0.7208, 0.6197], ["O", 0.8145, 0.6695, 0.9648], ["Si", 0.7361, 0.4792, 0.6566], ["O", 0.3415, 0.5246, 0.7244], ["O", 0.9984, 0.5057, 0.9644], ["Si", 0.1674, 0.1924, 0.9501], ["Si", 0.8848, 0.0524, 0.6438], ["Si", 0.7335, 0.3595, 0.7147], ["O", 0.9091, 0.5721, 0.6625], ["O", 0.0026, 0.0426, 0.6225], ["O", 0.6766, 0.1793, 0.8173], ["O", 0.4756, 0.4977, 0.6206], ["O", 0.1664, 0.3295, 0.9654], ["O", 0.8325, 0.1871, 0.965], ["Si", 0.6718, 0.6699, 0.9518], ["Si", 0.2895, 0.871, 0.6453], ["Si", 0.3448, 0.5145, 0.6349], ["O", 0.4664, 0.1665, 0.7879], ["O", 0.6327, 0.1938, 0.9214], ["O", 0.0269, 0.0421, 0.9627], ["Si", 0.7149, 0.0515, 0.811], ["O", 0.3404, 0.0582, 0.7386], ["Si", 0.7604, 0.7623, 0.888], ["O", 0.1686, 0.226, 0.9154], ["O", 0.6642, 0.0045, 0.7771], ["O", 0.4049, 0.7556, 0.76], ["O", 0.1663, 0.838, 0.964], ["O", 0.9799, 0.5533, 0.8564], ["O", 0.968, 0.6245, 0.7745], ["O", 0.6003, 0.6539, 0.7039], ["O", 0.8928, 0.1247, 0.8147], ["Zr", 0.3072, 0.1664, 0.6687], ["O", 0.7978, 0.1074, 0.6229], ["O", 0.6644, 0.7679, 0.7561], ["O", 0.5997, 0.2929, 0.7375], ["Si", 0.0804, 0.7383, 0.798], ["O", 0.8759, 0.7185, 0.8763], ["O", 0.8604, 0.9101, 0.713], ["O", 0.3801, 0.6122, 0.8287], ["O", 0.6866, 0.3825, 0.6267], ["O", 0.0881, 0.0285, 0.7438], ["Zr", 0.8187, 0.3414, 0.9416], ["O", 0.8841, 0.45, 0.9055], ["Si", 0.0544, 0.2375, 0.8269], ["Zr", 0.4936, 0.9193, 0.864], ["Si", 0.7796, 0.0392, 0.9009], ["Si", 0.0185, 0.0574, 0.7155], ["O", 0.9312, 0.1702, 0.6684], ["O", 0.6052, 0.9096, 0.8287], ["O", 0.478, 0.443, 0.806], ["O", 0.0748, 0.208, 0.8603], ["O", 0.8675, 0.5181, 0.7242], ["Si", 0.4364, 0.5188, 0.6974], ["Zr", 0.258, 0.7699, 0.9369], ["O", 0.6404, 0.7857, 0.6203], ["O", 0.3351, 0.6474, 0.6203], ["O", 0.1193, 0.437, 0.8876], ["O", 0.4845, 0.9892, 0.9636], ["O", 0.4074, 0.3565, 0.691], ["Si", 0.0523, 0.5585, 0.6576], ["O", 0.8105, 0.8929, 0.6591], ["O", 0.4148, 0.9307, 0.9105], ["O", 0.3726, 0.5528, 0.6682], ["O", 0.331, 0.1783, 0.6256], ["O", 0.9168, 0.198, 0.9075], ["O", 0.6792, 0.6757, 0.9171], ["O", 0.1637, 0.8497, 0.6221], ["O", 0.8077, 0.2608, 0.7089], ["Si", 0.2915, 0.5919, 0.7494], ["O", 0.525, 0.5283, 0.9641], ["O", 0.6915, 0.0602, 0.8749], ["O", 0.0262, 0.501, 0.6243], ["O", 0.1859, 0.2428, 0.8063], ["O", 0.6765, 0.3581, 0.9664], ["Si", 0.0314, 0.529, 0.8883], ["O", 0.4076, 0.7106, 0.878], ["Si", 0.8872, 0.6324, 0.8489], ["Si", 0.0776, 0.2695, 0.893], ["Si", 0.5555, 0.0318, 0.9314], ["O", 0.2748, 0.4913, 0.7801], ["O", 0.8454, 0.9352, 0.8932], ["Si", 0.9542, 0.2769, 0.6948], ["O", 0.3293, 0.9942, 0.6693], ["O", 0.6765, 0.5936, 0.6582], ["O", 0.1986, 0.3644, 0.6241], ["O", 0.1712, 0.8934, 0.7817], ["O", 0.6723, 0.811, 0.9656], ["O", 0.1341, 0.5687, 0.7416], ["O", 0.4578, 0.4694, 0.861], ["Si", 0.2292, 0.5535, 0.8127], ["Si", 0.7398, 0.7442, 0.6407], ["O", 0.5066, 0.2684, 0.8409], ["Si", 0.4692, 0.6281, 0.8591], ["Si", 0.1741, 0.941, 0.7485], ["O", 0.1165, 0.0754, 0.687], ["O", 0.6677, 0.3692, 0.6836], ["O", 0.6106, 0.9026, 0.7223], ["O", 0.1407, 0.6821, 0.9028]]}, "structure_after_r2scan": {"lattice_angstrom": [[9.228, 5.328, 0.0], [-9.228, 5.328, 0.0], [0.0, 0.0, 46.571]], "sites_fractional": [["Si", 0.0046, 0.4986, 0.59], ["Si", 0.165, 0.835, 0.5877], ["Si", 0.0011, 0.0049, 0.5876], ["Si", 0.1692, 0.334, 0.5887], ["Si", 0.3337, 0.6632, 0.5863], ["Si", 0.3329, 0.1665, 0.5901], ["Si", 0.497, 0.4967, 0.586], ["Si", 0.6609, 0.8224, 0.5864], ["Si", 0.4872, 0.9868, 0.5909], ["Si", 0.6704, 0.3413, 0.5918], ["Si", 0.8373, 0.6736, 0.5862], ["Si", 0.8245, 0.1535, 0.5895], ["C", 0.1666, 0.6665, 0.5753], ["C", 0.3324, 0.0005, 0.5753], ["C", 0.1692, 0.1687, 0.5752], ["C", 0.3312, 0.4973, 0.5728], ["C", 0.4993, 0.8318, 0.5745], ["C", 0.5017, 0.3312, 0.5761], ["C", 0.6652, 0.6606, 0.5729], ["C", 0.8293, 0.9934, 0.5742], ["C", 0.6605, 0.1643, 0.5793], ["C", 0.8379, 0.5023, 0.5766], ["C", 0.003, 0.8387, 0.574], ["C", 0.996, 0.3267, 0.577], ["Si", 0.1663, 0.6665, 0.5345], ["Si", 0.3336, 0.0006, 0.5347], ["Si", 0.1676, 0.1673, 0.5345], ["Si", 0.3326, 0.4991, 0.5334], ["Si", 0.5, 0.8336, 0.5341], ["Si", 0.5005, 0.3324, 0.5349], ["Si", 0.6662, 0.6654, 0.5333], ["Si", 0.8327, 0.9987, 0.5341], ["Si", 0.6647, 0.1662, 0.5359], ["Si", 0.834, 0.4999, 0.535], ["Si", 0.001, 0.8349, 0.5339], ["Si", 0.9992, 0.3318, 0.5352], ["C", 0.1667, 0.5, 0.521], ["C", 0.3333, 0.8333, 0.521], ["C", 0.1667, 1.0, 0.521], ["C", 0.3333, 0.3333, 0.521], ["C", 0.5, 0.6667, 0.521], ["C", 0.5, 0.1667, 0.521], ["C", 0.6667, 0.5, 0.521], ["C", 0.8333, 0.8333, 0.521], ["C", 0.6667, 1.0, 0.521], ["C", 0.8333, 0.3333, 0.521], ["C", 0.0, 0.6667, 0.521], ["C", 0.0, 0.1667, 0.521], ["Si", 0.1667, 0.5, 0.4803], ["Si", 0.3333, 0.8333, 0.4803], ["Si", 0.1667, 1.0, 0.4803], ["Si", 0.3333, 0.3333, 0.4803], ["Si", 0.5, 0.6667, 0.4803], ["Si", 0.5, 0.1667, 0.4803], ["Si", 0.6667, 0.5, 0.4803], ["Si", 0.8333, 0.8333, 0.4803], ["Si", 0.6667, 1.0, 0.4803], ["Si", 0.8333, 0.3333, 0.4803], ["Si", 0.0, 0.6667, 0.4803], ["Si", 0.0, 0.1667, 0.4803], ["C", 0.1667, 0.6667, 0.4668], ["C", 0.3333, 0.0, 0.4668], ["C", 0.1667, 0.1667, 0.4668], ["C", 0.3333, 0.5, 0.4668], ["C", 0.5, 0.8333, 0.4668], ["C", 0.5, 0.3333, 0.4668], ["C", 0.6667, 0.6667, 0.4668], ["C", 0.8333, 0.0, 0.4668], ["C", 0.6667, 0.1667, 0.4668], ["C", 0.8333, 0.5, 0.4668], ["C", 0.0, 0.8333, 0.4668], ["C", 0.0, 0.3333, 0.4668], ["Si", 0.1667, 0.6667, 0.4262], ["Si", 0.3333, 0.0, 0.4262], ["Si", 0.1667, 0.1667, 0.4262], ["Si", 0.3333, 0.5, 0.4262], ["Si", 0.5, 0.8333, 0.4262], ["Si", 0.5, 0.3333, 0.4262], ["Si", 0.6667, 0.6667, 0.4262], ["Si", 0.8333, 0.0, 0.4262], ["Si", 0.6667, 0.1667, 0.4262], ["Si", 0.8333, 0.5, 0.4262], ["Si", 0.0, 0.8333, 0.4262], ["Si", 0.0, 0.3333, 0.4262], ["C", 1.0, 0.5, 0.4128], ["C", 0.1667, 0.8333, 0.4128], ["C", 0.0, 0.0, 0.4128], ["C", 0.1667, 0.3333, 0.4128], ["C", 0.3333, 0.6667, 0.4128], ["C", 0.3333, 0.1667, 0.4128], ["C", 0.5, 0.5, 0.4128], ["C", 0.6667, 0.8333, 0.4128], ["C", 0.5, 1.0, 0.4128], ["C", 0.6667, 0.3333, 0.4128], ["C", 0.8333, 0.6667, 0.4128], ["C", 0.8333, 0.1667, 0.4128], ["Si", 1.0, 0.5, 0.3722], ["Si", 0.1667, 0.8333, 0.3722], ["Si", 0.0, 0.0, 0.3722], ["Si", 0.1667, 0.3333, 0.3722], ["Si", 0.3333, 0.6667, 0.3722], ["Si", 0.3333, 0.1667, 0.3722], ["Si", 0.5, 0.5, 0.3722], ["Si", 0.6667, 0.8333, 0.3722], ["Si", 0.5, 1.0, 0.3722], ["Si", 0.6667, 0.3333, 0.3722], ["Si", 0.8333, 0.6667, 0.3722], ["Si", 0.8333, 0.1667, 0.3722], ["C", 0.1667, 0.6667, 0.3586], ["C", 0.3333, 0.0, 0.3586], ["C", 0.1667, 0.1667, 0.3586], ["C", 0.3333, 0.5, 0.3586], ["C", 0.5, 0.8333, 0.3586], ["C", 0.5, 0.3333, 0.3586], ["C", 0.6667, 0.6667, 0.3586], ["C", 0.8333, 0.0, 0.3586], ["C", 0.6667, 0.1667, 0.3586], ["C", 0.8333, 0.5, 0.3586], ["C", 0.0, 0.8333, 0.3586], ["C", 0.0, 0.3333, 0.3586], ["H", 0.1667, 0.6667, 0.3357], ["H", 0.3333, 0.0, 0.3357], ["H", 0.1667, 0.1667, 0.3357], ["H", 0.3333, 0.5, 0.3357], ["H", 0.5, 0.8333, 0.3357], ["H", 0.5, 0.3333, 0.3357], ["H", 0.6667, 0.6667, 0.3357], ["H", 0.8333, 0.0, 0.3357], ["H", 0.6667, 0.1667, 0.3357], ["H", 0.8333, 0.5, 0.3357], ["H", 0.0, 0.8333, 0.3357], ["H", 0.0, 0.3333, 0.3357], ["Si", 0.0007, 0.5024, 0.9997], ["Si", 0.1654, 0.8344, 0.9996], ["Si", 0.0026, 0.0061, 0.9988], ["Si", 0.1657, 0.3348, 0.0009], ["Si", 0.3326, 0.6671, 0.9996], ["Si", 0.3306, 0.17, 0.9992], ["Si", 0.5019, 0.5026, 0.0002], ["Si", 0.6678, 0.8304, 0.0005], ["Si", 0.4994, 0.0001, 0.9996], ["Si", 0.6667, 0.3377, 0.0011], ["Si", 0.8323, 0.6665, 0.0007], ["Si", 0.8331, 0.1699, 1.0], ["C", 0.1673, 0.669, 0.0133], ["C", 0.3332, 0.0028, 0.0122], ["C", 0.1664, 0.1684, 0.0143], ["C", 0.334, 0.5017, 0.0129], ["C", 0.501, 0.8342, 0.0127], ["C", 0.4975, 0.334, 0.0131], ["C", 0.6668, 0.6662, 0.0151], ["C", 0.8336, 0.0013, 0.0123], ["C", 0.6644, 0.167, 0.0133], ["C", 0.8351, 0.5028, 0.0142], ["C", 0.9998, 0.8365, 0.0123], ["C", 0.0004, 0.3355, 0.0137], ["Si", 0.1665, 0.6668, 0.0538], ["Si", 0.3334, 0.0008, 0.0535], ["Si", 0.1664, 0.1666, 0.0542], ["Si", 0.3335, 0.5004, 0.0538], ["Si", 0.5002, 0.8334, 0.0537], ["Si", 0.4991, 0.3332, 0.0538], ["Si", 0.6666, 0.6662, 0.0546], ["Si", 0.8337, 0.0002, 0.0535], ["Si", 0.6659, 0.1663, 0.0538], ["Si", 0.8339, 0.5007, 0.0542], ["Si", 0.9999, 0.834, 0.0535], ["Si", 0.0, 0.3337, 0.0539], ["C", 0.1667, 0.5, 0.0675], ["C", 0.3333, 0.8333, 0.0675], ["C", 0.1667, 1.0, 0.0675], ["C", 0.3333, 0.3333, 0.0675], ["C", 0.5, 0.6667, 0.0675], ["C", 0.5, 0.1667, 0.0675], ["C", 0.6667, 0.5, 0.0675], ["C", 0.8333, 0.8333, 0.0675], ["C", 0.6667, 1.0, 0.0675], ["C", 0.8333, 0.3333, 0.0675], ["C", 0.0, 0.6667, 0.0675], ["C", 0.0, 0.1667, 0.0675], ["Si", 0.1667, 0.5, 0.1081], ["Si", 0.3333, 0.8333, 0.1081], ["Si", 0.1667, 1.0, 0.1081], ["Si", 0.3333, 0.3333, 0.1081], ["Si", 0.5, 0.6667, 0.1081], ["Si", 0.5, 0.1667, 0.1081], ["Si", 0.6667, 0.5, 0.1081], ["Si", 0.8333, 0.8333, 0.1081], ["Si", 0.6667, 1.0, 0.1081], ["Si", 0.8333, 0.3333, 0.1081], ["Si", 0.0, 0.6667, 0.1081], ["Si", 0.0, 0.1667, 0.1081], ["C", 0.1667, 0.6667, 0.1217], ["C", 0.3333, 0.0, 0.1217], ["C", 0.1667, 0.1667, 0.1217], ["C", 0.3333, 0.5, 0.1217], ["C", 0.5, 0.8333, 0.1217], ["C", 0.5, 0.3333, 0.1217], ["C", 0.6667, 0.6667, 0.1217], ["C", 0.8333, 0.0, 0.1217], ["C", 0.6667, 0.1667, 0.1217], ["C", 0.8333, 0.5, 0.1217], ["C", 0.0, 0.8333, 0.1217], ["C", 0.0, 0.3333, 0.1217], ["Si", 0.1667, 0.6667, 0.1622], ["Si", 0.3333, 0.0, 0.1622], ["Si", 0.1667, 0.1667, 0.1622], ["Si", 0.3333, 0.5, 0.1622], ["Si", 0.5, 0.8333, 0.1622], ["Si", 0.5, 0.3333, 0.1622], ["Si", 0.6667, 0.6667, 0.1622], ["Si", 0.8333, 0.0, 0.1622], ["Si", 0.6667, 0.1667, 0.1622], ["Si", 0.8333, 0.5, 0.1622], ["Si", 0.0, 0.8333, 0.1622], ["Si", 0.0, 0.3333, 0.1622], ["C", 1.0, 0.5, 0.1756], ["C", 0.1667, 0.8333, 0.1756], ["C", 0.0, 0.0, 0.1756], ["C", 0.1667, 0.3333, 0.1756], ["C", 0.3333, 0.6667, 0.1756], ["C", 0.3333, 0.1667, 0.1756], ["C", 0.5, 0.5, 0.1756], ["C", 0.6667, 0.8333, 0.1756], ["C", 0.5, 1.0, 0.1756], ["C", 0.6667, 0.3333, 0.1756], ["C", 0.8333, 0.6667, 0.1756], ["C", 0.8333, 0.1667, 0.1756], ["Si", 1.0, 0.5, 0.2163], ["Si", 0.1667, 0.8333, 0.2163], ["Si", 0.0, 0.0, 0.2163], ["Si", 0.1667, 0.3333, 0.2163], ["Si", 0.3333, 0.6667, 0.2163], ["Si", 0.3333, 0.1667, 0.2163], ["Si", 0.5, 0.5, 0.2163], ["Si", 0.6667, 0.8333, 0.2163], ["Si", 0.5, 1.0, 0.2163], ["Si", 0.6667, 0.3333, 0.2163], ["Si", 0.8333, 0.6667, 0.2163], ["Si", 0.8333, 0.1667, 0.2163], ["C", 0.1667, 0.6667, 0.2298], ["C", 0.3333, 0.0, 0.2298], ["C", 0.1667, 0.1667, 0.2298], ["C", 0.3333, 0.5, 0.2298], ["C", 0.5, 0.8333, 0.2298], ["C", 0.5, 0.3333, 0.2298], ["C", 0.6667, 0.6667, 0.2298], ["C", 0.8333, 0.0, 0.2298], ["C", 0.6667, 0.1667, 0.2298], ["C", 0.8333, 0.5, 0.2298], ["C", 0.0, 0.8333, 0.2298], ["C", 0.0, 0.3333, 0.2298], ["H", 0.1667, 0.6667, 0.2528], ["H", 0.3333, 0.0, 0.2528], ["H", 0.1667, 0.1667, 0.2528], ["H", 0.3333, 0.5, 0.2528], ["H", 0.5, 0.8333, 0.2528], ["H", 0.5, 0.3333, 0.2528], ["H", 0.6667, 0.6667, 0.2528], ["H", 0.8333, 0.0, 0.2528], ["H", 0.6667, 0.1667, 0.2528], ["H", 0.8333, 0.5, 0.2528], ["H", 0.0, 0.8333, 0.2528], ["H", 0.0, 0.3333, 0.2528], ["O", 0.6661, 0.9594, 0.9274], ["O", 0.0496, 0.4305, 0.6813], ["O", 0.0172, 0.1956, 0.7193], ["Si", 0.5826, 0.8433, 0.7584], ["Si", 0.5483, 0.4097, 0.8384], ["Si", 0.5126, 0.1262, 0.8212], ["O", 0.0973, 0.77, 0.731], ["O", 0.3677, 0.2831, 0.7604], ["Si", 0.4511, 0.1874, 0.7564], ["O", 0.2043, 0.7035, 0.662], ["O", 0.0875, 0.3829, 0.8231], ["O", 0.19, 0.6566, 0.8068], ["Si", 0.6933, 0.7872, 0.722], ["Si", 0.3298, 0.3397, 0.7896], ["O", 0.9865, 0.7278, 0.8251], ["O", 0.3268, 0.668, 0.9643], ["O", 0.4385, 0.9336, 0.6249], ["Si", 0.0141, 0.6032, 0.7429], ["O", 0.7238, 0.5067, 0.8382], ["O", 0.3091, 0.1773, 0.9637], ["O", 0.4052, 0.9738, 0.8366], ["O", 0.6485, 0.705, 0.8619], ["O", 0.8484, 0.7127, 0.6203], ["O", 0.8138, 0.6641, 0.9654], ["Si", 0.7371, 0.4728, 0.6571], ["O", 0.3405, 0.5043, 0.7253], ["O", 0.9963, 0.5005, 0.9648], ["Si", 0.1687, 0.1844, 0.9509], ["Si", 0.8864, 0.0453, 0.6436], ["Si", 0.7331, 0.3423, 0.7146], ["O", 0.9096, 0.5635, 0.6639], ["O", 0.0033, 0.0344, 0.6225], ["O", 0.6775, 0.1548, 0.8192], ["O", 0.4776, 0.4946, 0.6211], ["O", 0.1672, 0.3225, 0.9656], ["O", 0.8312, 0.1827, 0.9654], ["Si", 0.6702, 0.6614, 0.9524], ["Si", 0.29, 0.8628, 0.6454], ["Si", 0.3449, 0.5083, 0.6351], ["O", 0.4732, 0.147, 0.7884], ["O", 0.6327, 0.1853, 0.9215], ["O", 0.0268, 0.0361, 0.9634], ["Si", 0.7144, 0.0261, 0.8128], ["O", 0.339, 0.0361, 0.7402], ["Si", 0.761, 0.7427, 0.8885], ["O", 0.1716, 0.2122, 0.9159], ["O", 0.6645, 0.9808, 0.7788], ["O", 0.4067, 0.7336, 0.7617], ["O", 0.166, 0.8323, 0.9643], ["O", 0.9854, 0.5366, 0.8568], ["O", 0.967, 0.6038, 0.7758], ["O", 0.5978, 0.6355, 0.705], ["O", 0.8926, 0.0997, 0.8162], ["Zr", 0.304, 0.1535, 0.668], ["O", 0.8012, 0.1057, 0.6237], ["O", 0.6674, 0.7487, 0.7568], ["O", 0.5999, 0.2713, 0.7376], ["Si", 0.0791, 0.7183, 0.7992], ["O", 0.8776, 0.6978, 0.8778], ["O", 0.8604, 0.8922, 0.7137], ["O", 0.3744, 0.5873, 0.8305], ["O", 0.6863, 0.3763, 0.6273], ["O", 0.0871, 0.0107, 0.7445], ["Zr", 0.8166, 0.3349, 0.9425], ["O", 0.8882, 0.4357, 0.9056], ["Si", 0.0546, 0.2158, 0.8273], ["Zr", 0.4896, 0.8971, 0.8656], ["Si", 0.7798, 0.0224, 0.9015], ["Si", 0.0179, 0.0408, 0.716], ["O", 0.9446, 0.164, 0.6681], ["O", 0.6049, 0.8843, 0.8304], ["O", 0.4784, 0.4219, 0.8074], ["O", 0.0779, 0.1894, 0.8607], ["O", 0.8673, 0.4964, 0.7259], ["Si", 0.4344, 0.5024, 0.6976], ["Zr", 0.2564, 0.7608, 0.9379], ["O", 0.6434, 0.7834, 0.6208], ["O", 0.3374, 0.6436, 0.6212], ["O", 0.1227, 0.4198, 0.8879], ["O", 0.4838, 0.9828, 0.9637], ["O", 0.4055, 0.3405, 0.6914], ["Si", 0.0523, 0.5501, 0.6581], ["O", 0.8118, 0.8872, 0.6596], ["O", 0.4174, 0.9181, 0.9106], ["O", 0.3697, 0.5384, 0.6689], ["O", 0.3298, 0.1705, 0.6254], ["O", 0.919, 0.1798, 0.9073], ["O", 0.6765, 0.6598, 0.9176], ["O", 0.1635, 0.8431, 0.6228], ["O", 0.8061, 0.243, 0.7079], ["Si", 0.2922, 0.5718, 0.7505], ["O", 0.5237, 0.5216, 0.9649], ["O", 0.6885, 0.0391, 0.8756], ["O", 0.0246, 0.4947, 0.6248], ["O", 0.187, 0.2222, 0.807], ["O", 0.6745, 0.3517, 0.9667], ["Si", 0.0365, 0.513, 0.8888], ["O", 0.4168, 0.6913, 0.8798], ["Si", 0.8883, 0.6118, 0.8501], ["Si", 0.0798, 0.2521, 0.8932], ["Si", 0.5566, 0.0237, 0.9316], ["O", 0.2768, 0.4716, 0.7811], ["O", 0.8422, 0.9152, 0.894], ["Si", 0.9569, 0.2648, 0.6947], ["O", 0.3313, 0.9854, 0.6699], ["O", 0.6796, 0.5891, 0.659], ["O", 0.1986, 0.3596, 0.6243], ["O", 0.1675, 0.8741, 0.7829], ["O", 0.6708, 0.803, 0.9659], ["O", 0.1343, 0.549, 0.7435], ["O", 0.4588, 0.447, 0.8622], ["Si", 0.2269, 0.5316, 0.8136], ["Si", 0.7411, 0.7386, 0.6409], ["O", 0.506, 0.2444, 0.8417], ["Si", 0.4723, 0.607, 0.8599], ["Si", 0.1718, 0.9215, 0.7495], ["O", 0.1169, 0.0589, 0.6879], ["O", 0.6689, 0.3619, 0.6842], ["O", 0.6103, 0.8834, 0.7237], ["O", 0.1474, 0.6667, 0.9029]]}, "definitions": "The barrier for holes is the channel's valence edge less the insulator's, and that for electrons is the insulator's conduction edge less the channel's. By our own rule, the glass's valence edge passes over one filled level for every 20 anions, which in oxides usually puts it 0.2 to 0.7 eV under the highest, and with nitrogen can put it further. Its conduction edge passes over up to as many empty levels that are spread over fewer than ten atoms.", "run_times": ["r²SCAN and HSE06 on the channel's crystal (8 atoms): 8 s on 16 vCPUs (Intel Xeon).", "melt, quench and vibrations of the glass with PET-MAD, 6 runs (114 atoms): 2,374 to 2,482 s each on 4 vCPUs (AMD EPYC).", "r²SCAN relaxation of the glass in the DFT code, 6 runs (114 atoms): 124 to 277 s each on 16 vCPUs (AMD EPYC, Intel Xeon).", "levels of the glass in the DFT code, once with HSE06 and twice with dielectric-dependent PBE0, 6 runs (114 atoms): 188 to 464 s each on 16 vCPUs (AMD EPYC, Intel Xeon).", "melt and quench of the insulator on the channel with PET-MAD, 10 runs (288 atoms): 868 to 1,802 s each on 16 vCPUs (AMD EPYC, Intel Xeon).", "r²SCAN relaxation of the stack in the DFT code, 10 runs (384 atoms): 182 to 245 s each on 16 vCPUs (AMD EPYC)."]}